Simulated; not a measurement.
{"material": "amorphous SiO₂/largely crystalline HfO₂ with an oxide layer of U, at 10.9×10¹⁴ cations/cm²", "family": "thinner and thicker dipole layers between amorphous silica and largely crystalline hafnia", "design": {"dopant": "U", "codopant": null, "share": 50, "cations": 12}, "added_cations_1e14_per_cm2": {"U": 10.88}, "method": "Learned potentials made this structure. NEP89 quenched the two films, and PET-MAD relaxed them, and then, with every mass set to 25 u, melted the middle of the stack at 5000 K, held it at 3200 K for 4.5 ps, cooled it to 1400 K in 9 ps and then to 100 K, and relaxed it. r²SCAN at 500 eV (PAW, Γ point, dipole correction) then relaxed it for up to 12 steps, towards 0.12 eV/Å. Atoms tagged 0 stayed where the potentials put them, and those tagged 2 moved as one body. The undoped stacks' and crystalline oxides' values were calculated beforehand in the DFT code, with the same PAW files. A threshold shift is the vacuum step of a blank, which is the same stack with a layer of HfO₂, less this stack's. The blank's layer has as many cations as this one. What HSE06 adds to the blank is taken from a blank with eight. No cell was tested for whether bonds still join the silica to the hafnia.", "check_against_measurements": "At this dose the method failed its check. With La, Al and Y, mean shifts from the blank were 0.37 V off, where predicting no shift gives 0.29, though the three came out in the measured order. From the stack with no layer, which wasn't the check's zero, they were 0.20 V off. The measured values were interpolated or scaled from other doses, and the other elements and quantities are unchecked at this one. No measured shift was compared for U.", "limits": "There is no silicon channel, gate metal or fixed charge, and the layer was put at the interface by hand. The potentials have no explicit long-range electrostatics. PET-MAD's energies favour large dipoles more than r²SCAN's do, so it probably exaggerates differences between layers. The slab's free faces can set its gap. The melt's height is fixed by an assumed volume for each oxide, which the added thickness mostly repeats.", "note": "This is one small glass. Its step scatters from glass to glass by 0.6 to 1.2 V, depending on the layer, so only the mean of many is a prediction. A state's shares are as the DFT code divides it among the atoms, and another division would give other shares.", "zero_of_the_shifts": "The blank only adds HfO₂ to HfO₂, which should shift nothing, yet its vacuum step lies 0.41 ± 0.05 V from that of the stack with no layer, for an unknown cause. So the zero of these shifts is unsure by about that much, and those from the blank were mostly more negative than the measured ones. This layer's mean shift is negative from the blank and positive from the stack with no layer, so the calculation doesn't show which way it moves a threshold.", "threshold_shift_of_all_cells_V": {"mean": -0.301, "standard_error": 0.068, "cells": 117, "mean_from_the_stack_with_no_layer": 0.096}, "r2SCAN": {"vacuum_step_hafnia_less_silica_eV": -2.881, "slab_gap_eV": 1.268, "highest_filled_state_shares": {"O": 0.77, "Si": 0.02, "Hf": 0.0, "U": 0.21}, "lowest_empty_state_shares": {"O": 0.09, "Si": 0.0, "Hf": 0.01, "U": 0.91}, "threshold_shift_V": 0.991, "largest_force_left_eV_per_angstrom": 0.097, "dopants": {"U": {"effective_coordination_number": 4.25, "oxygen_bond_angstrom": 1.996, "share_of_its_oxygens_on_Si": 0.19, "share_of_its_oxygens_on_Hf": 0.19}}, "Si_O_Si_bridges": 43, "oxygens_on_one_Si": 10, "O_O_bonds": 0}, "structure_from_the_learned_potentials": {"cell_angstrom": [10.5, 10.5, 33.0], "elements": "O Si O O O O O O Si Si O O O Si O O O Si O O Si O O O Si Si O Si Si Si Si O O O O O O Si Si O Si O Si O O O O O Si Si O O O Si O O O Si O O Si O Si O O Si Si O O O O O Hf O O O Hf O O O O O O O O O Hf O Hf O O O O O O O Hf O O O O O Hf O Hf O O O Hf O Hf Hf Hf O O O Hf O Hf Hf O O O Hf Hf O Hf O Hf O O Hf O O O Hf O Hf Hf Hf O Hf O O U U O O U O O O U O O O O O O O O U O O O U U O U O O O U O O O O U O O O U O O O O O O O O U O", "tags": "110000110001111101010001101100011000100010010101110001001001010101101000212111222211222212122122111221111212222212121111211221222122111112122111111111111111111111111111111111111111111111111111", "positions_angstrom": [[0.274, 4.427, 12.391], [0.759, 1.229, 9.555], [7.84, 9.416, 5.929], [8.157, 5.403, 7.718], [1.144, 0.239, 6.176], [3.814, 4.537, 5.916], [6.943, 8.888, 10.526], [8.327, 0.065, 12.078], [5.002, 1.686, 6.451], [2.759, 5.348, 6.879], [5.724, 2.92, 5.706], [8.508, 1.498, 14.251], [8.882, 10.415, 18.743], [8.447, 1.001, 15.772], [4.068, 6.64, 12.482], [5.489, 9.39, 12.69], [7.448, 3.324, 9.227], [9.626, 1.336, 18.541], [1.737, 1.59, 8.298], [8.751, 9.909, 15.91], [8.158, 5.497, 6.091], [0.932, 2.723, 5.978], [3.029, 6.828, 6.298], [9.344, 4.689, 10.187], [7.965, 1.518, 12.696], [9.995, 9.21, 8.981], [9.573, 8.749, 10.487], [9.947, 3.598, 11.28], [6.322, 9.556, 6.495], [4.019, 7.942, 6.913], [8.679, 4.283, 8.769], [5.184, 5.606, 10.294], [3.65, 7.766, 21.94], [1.177, 5.092, 6.778], [6.14, 9.698, 8.113], [0.122, 8.522, 5.933], [8.752, 2.724, 11.958], [4.744, 5.787, 8.775], [5.435, 4.437, 6.16], [9.903, 0.354, 9.031], [5.024, 5.489, 11.929], [5.652, 0.36, 5.835], [0.051, 3.935, 6.556], [4.595, 3.992, 12.47], [9.838, 3.474, 7.95], [5.197, 2.812, 10.375], [8.956, 8.503, 7.969], [1.829, 0.407, 10.466], [3.259, 0.118, 11.179], [6.258, 2.262, 9.318], [4.578, 7.365, 8.35], [5.369, 8.294, 6.081], [9.338, 4.465, 5.602], [8.276, 9.024, 11.503], [8.583, 6.984, 5.691], [2.973, 9.179, 6.822], [0.319, 2.519, 10.414], [1.333, 9.26, 6.78], [5.412, 1.902, 7.997], [3.806, 1.412, 12.045], [9.041, 8.372, 6.347], [4.468, 10.13, 10.152], [1.845, 1.586, 6.678], [8.252, 7.979, 12.727], [5.596, 4.886, 7.722], [5.01, 2.502, 11.951], [6.043, 9.955, 9.711], [3.397, 1.702, 6.269], [1.39, 0.602, 14.458], [3.217, 5.222, 8.462], [0.969, 8.95, 8.336], [6.674, 5.241, 5.461], [6.458, 7.766, 27.112], [6.969, 1.366, 16.305], [10.414, 6.028, 27.486], [7.008, 1.117, 22.51], [8.15, 5.76, 22.126], [9.407, 2.484, 23.812], [2.356, 9.524, 27.533], [5.161, 9.515, 27.482], [2.675, 4.269, 25.709], [10.456, 4.28, 25.522], [3.937, 9.503, 23.895], [4.339, 2.548, 23.762], [2.357, 6.018, 27.527], [7.931, 0.77, 25.721], [6.457, 0.767, 27.109], [7.603, 9.52, 27.539], [0.3, 4.115, 23.424], [10.462, 0.771, 25.526], [9.529, 4.154, 21.899], [10.407, 2.531, 27.476], [2.681, 0.769, 25.718], [4.465, 4.131, 21.632], [5.212, 7.761, 25.524], [7.934, 7.774, 25.728], [2.622, 9.572, 22.099], [5.29, 7.0, 19.691], [2.986, 7.802, 14.83], [5.204, 4.266, 25.516], [2.351, 2.523, 27.528], [1.212, 9.581, 23.594], [10.36, 7.929, 23.362], [9.196, 9.607, 23.838], [2.984, 2.524, 22.033], [10.464, 7.785, 25.533], [2.288, 6.003, 16.88], [7.928, 4.275, 25.716], [3.795, 6.018, 25.999], [7.598, 2.52, 27.527], [9.046, 6.024, 26.012], [1.207, 4.272, 27.106], [8.271, 2.52, 21.588], [5.21, 0.762, 25.521], [1.154, 6.153, 23.132], [5.16, 6.011, 27.478], [5.01, 7.703, 23.398], [9.339, 0.726, 21.734], [5.364, 4.429, 23.375], [2.586, 0.801, 19.307], [5.156, 2.519, 27.475], [6.408, 9.257, 23.34], [1.731, 4.167, 21.759], [1.213, 7.774, 27.116], [1.208, 0.773, 27.11], [6.483, 2.533, 20.338], [3.797, 9.519, 26.004], [7.603, 6.017, 27.537], [9.041, 2.524, 26.002], [9.29, 5.992, 23.881], [10.413, 9.532, 27.497], [3.791, 2.52, 25.998], [7.162, 4.3, 18.012], [2.514, 4.589, 14.638], [6.376, 6.3, 22.901], [7.885, 9.692, 22.014], [2.394, 6.402, 19.558], [6.453, 4.268, 27.104], [0.172, 0.838, 23.316], [9.05, 9.524, 26.016], [2.682, 7.772, 25.721], [5.356, 0.584, 23.441], [4.05, 5.957, 23.94], [8.775, 7.768, 22.009], [1.77, 7.8, 16.735], [4.192, 8.536, 13.57], [8.18, 7.092, 15.986], [3.712, 2.243, 15.387], [0.338, 4.906, 14.518], [10.171, 5.744, 19.957], [4.07, 0.65, 21.963], [9.528, 1.688, 16.852], [8.842, 5.028, 18.708], [2.868, 9.454, 12.227], [6.477, 9.233, 17.518], [3.683, 8.362, 17.738], [4.333, 4.875, 18.49], [7.454, 5.006, 20.386], [6.823, 0.874, 9.901], [6.52, 5.714, 12.558], [1.491, 2.463, 23.606], [8.427, 8.613, 17.511], [5.001, 2.606, 17.588], [7.981, 7.227, 18.779], [4.752, 0.197, 18.881], [5.022, 8.747, 19.24], [7.403, 6.557, 14.211], [7.171, 3.875, 22.797], [1.82, 6.246, 21.233], [2.817, 9.5, 20.08], [0.491, 6.724, 14.778], [0.978, 8.14, 21.598], [5.003, 0.878, 16.639], [5.319, 5.004, 15.588], [9.877, 4.862, 17.116], [1.606, 0.914, 21.599], [0.736, 1.202, 18.682], [1.54, 1.638, 15.883], [8.719, 5.118, 14.142], [2.932, 0.762, 17.294], [10.328, 7.803, 17.666], [5.425, 3.818, 19.506], [1.319, 9.531, 16.453], [6.365, 1.921, 12.676], [5.92, 7.656, 14.655], [6.549, 9.327, 20.597], [0.244, 3.038, 14.724], [9.066, 2.546, 19.513], [3.381, 2.475, 20.005], [4.657, 10.066, 15.379], [3.73, 4.282, 16.168], [1.899, 3.214, 16.935]]}, "structure_after_r2SCAN": {"cell_angstrom": [10.5, 10.5, 33.0], "elements": "O Si O O O O O O Si Si O O O Si O O O Si O O Si O O O Si Si O Si Si Si Si O O O O O O Si Si O Si O Si O O O O O Si Si O O O Si O O O Si O O Si O Si O O Si Si O O O O O Hf O O O Hf O O O O O O O O O Hf O Hf O O O O O O O Hf O O O O O Hf O Hf O O O Hf O Hf Hf Hf O O O Hf O Hf Hf O O O Hf Hf O Hf O Hf O O Hf O O O Hf O Hf Hf Hf O Hf O O U U O O U O O O U O O O O O O O O U O O O U U O U O O O U O O O O U O O O U O O O O O O O O U O", "tags": "110000110001111101010001101100011000100010010101110001001001010101101000212111222211222212122122111221111212222212121111211221222122111112122111111111111111111111111111111111111111111111111111", "positions_angstrom": [[0.2, 4.371, 12.406], [0.762, 1.217, 9.539], [7.84, 9.416, 5.929], [8.157, 5.403, 7.718], [1.144, 0.239, 6.176], [3.814, 4.537, 5.916], [6.945, 8.856, 10.476], [8.305, -0.005, 12.058], [5.002, 1.686, 6.451], [2.759, 5.348, 6.879], [5.724, 2.92, 5.706], [8.464, 1.476, 14.142], [8.925, 10.365, 18.574], [8.388, 0.932, 15.628], [4.099, 6.56, 12.483], [5.506, 9.289, 12.608], [7.448, 3.324, 9.227], [9.624, 1.309, 18.325], [1.737, 1.59, 8.298], [8.665, 9.826, 15.74], [8.158, 5.497, 6.091], [0.932, 2.723, 5.978], [3.029, 6.828, 6.298], [9.342, 4.687, 10.192], [7.922, 1.469, 12.594], [9.995, 9.21, 8.981], [9.586, 8.724, 10.485], [9.916, 3.555, 11.236], [6.322, 9.556, 6.495], [4.019, 7.942, 6.913], [8.679, 4.283, 8.769], [5.178, 5.575, 10.292], [3.542, 7.716, 21.613], [1.177, 5.092, 6.778], [6.14, 9.698, 8.113], [0.122, 8.522, 5.933], [8.705, 2.67, 11.862], [4.744, 5.787, 8.775], [5.435, 4.437, 6.16], [9.903, 0.354, 9.031], [5.026, 5.393, 11.903], [5.652, 0.36, 5.835], [0.051, 3.935, 6.556], [4.553, 3.92, 12.461], [9.838, 3.474, 7.95], [5.183, 2.801, 10.347], [8.956, 8.503, 7.969], [1.811, 0.365, 10.446], [3.251, 0.074, 11.116], [6.263, 2.257, 9.301], [4.578, 7.365, 8.35], [5.369, 8.294, 6.081], [9.338, 4.465, 5.602], [8.266, 8.978, 11.445], [8.583, 6.984, 5.691], [2.973, 9.179, 6.822], [0.346, 2.508, 10.417], [1.333, 9.26, 6.78], [5.412, 1.902, 7.997], [3.779, 1.359, 11.996], [9.041, 8.372, 6.347], [4.47, 10.114, 10.11], [1.845, 1.586, 6.678], [8.218, 7.895, 12.66], [5.596, 4.886, 7.722], [4.975, 2.447, 11.901], [6.048, 9.951, 9.691], [3.397, 1.702, 6.269], [1.457, 0.467, 14.225], [3.217, 5.222, 8.462], [0.969, 8.95, 8.336], [6.674, 5.241, 5.461], [6.346, 7.736, 26.794], [6.944, 1.304, 16.235], [10.302, 5.997, 27.168], [6.884, 1.09, 22.176], [8.04, 5.749, 21.877], [9.287, 2.446, 23.494], [2.244, 9.494, 27.215], [5.049, 9.485, 27.164], [2.563, 4.238, 25.391], [10.343, 4.249, 25.204], [3.817, 9.472, 23.566], [4.237, 2.531, 23.435], [2.245, 5.988, 27.209], [7.818, 0.739, 25.403], [6.344, 0.737, 26.791], [7.49, 9.49, 27.22], [0.21, 4.12, 23.102], [10.349, 0.74, 25.207], [9.422, 4.128, 21.616], [10.294, 2.501, 27.158], [2.568, 0.738, 25.4], [4.343, 4.169, 21.329], [5.099, 7.73, 25.206], [7.821, 7.743, 25.41], [2.514, 9.531, 21.796], [5.253, 6.811, 19.481], [2.813, 7.833, 14.72], [5.092, 4.235, 25.198], [2.238, 2.493, 27.21], [1.094, 9.553, 23.274], [10.279, 7.889, 23.04], [9.086, 9.583, 23.529], [2.896, 2.546, 21.721], [10.351, 7.754, 25.215], [2.159, 5.908, 16.614], [7.815, 4.244, 25.398], [3.683, 5.988, 25.681], [7.486, 2.49, 27.209], [8.933, 5.993, 25.694], [1.095, 4.242, 26.787], [8.169, 2.505, 21.301], [5.098, 0.732, 25.203], [1.01, 6.124, 22.774], [5.048, 5.981, 27.16], [4.9, 7.682, 23.081], [9.238, 0.705, 21.434], [5.248, 4.427, 23.066], [2.564, 0.765, 19.128], [5.044, 2.488, 27.156], [6.302, 9.25, 23.077], [1.62, 4.163, 21.431], [1.101, 7.743, 26.798], [1.095, 0.742, 26.792], [6.397, 2.585, 20.009], [3.684, 9.489, 25.686], [7.49, 5.986, 27.218], [8.928, 2.494, 25.684], [9.181, 5.957, 23.584], [10.3, 9.501, 27.178], [3.679, 2.489, 25.68], [7.11, 4.36, 17.739], [2.494, 4.611, 14.387], [6.26, 6.284, 22.598], [7.786, 9.663, 21.757], [2.275, 6.679, 19.163], [6.341, 4.238, 26.786], [0.064, 0.824, 23.004], [8.937, 9.494, 25.698], [2.569, 7.741, 25.402], [5.24, 0.563, 23.117], [3.939, 5.947, 23.632], [8.684, 7.741, 21.731], [1.68, 7.704, 16.55], [4.183, 8.462, 13.48], [8.05, 6.98, 15.986], [3.64, 2.037, 15.205], [0.317, 4.762, 14.487], [10.295, 5.707, 19.72], [3.962, 0.622, 21.635], [9.508, 1.605, 16.651], [8.823, 5.038, 18.435], [2.894, 9.374, 12.146], [6.396, 9.221, 17.414], [3.732, 8.289, 17.473], [4.174, 4.867, 18.204], [7.498, 4.988, 20.079], [6.824, 0.87, 9.912], [6.545, 5.549, 12.512], [1.38, 2.444, 23.276], [8.388, 8.572, 17.374], [4.935, 2.614, 17.387], [7.975, 7.232, 18.693], [4.683, 0.198, 18.691], [4.935, 8.589, 19.03], [7.439, 6.47, 14.096], [7.053, 3.874, 22.486], [1.703, 6.227, 20.808], [2.75, 9.423, 19.789], [0.327, 6.609, 14.69], [0.871, 8.106, 21.262], [5.0, 0.728, 16.575], [5.267, 4.821, 15.346], [9.881, 4.696, 16.899], [1.532, 0.885, 21.258], [0.746, 1.235, 18.391], [1.504, 1.412, 15.731], [8.691, 4.95, 14.177], [2.875, 0.584, 17.103], [10.258, 7.615, 17.48], [5.353, 3.888, 19.192], [1.149, 9.454, 16.334], [6.327, 1.852, 12.614], [5.878, 7.473, 14.537], [6.424, 9.168, 20.391], [0.293, 2.845, 14.594], [9.02, 2.53, 19.247], [3.341, 2.493, 19.727], [4.762, 10.02, 15.179], [3.684, 4.106, 15.905], [1.965, 3.209, 16.668]]}, "run_times": ["melt and quench of 2 cells with the learned potential PET-MAD, 64 runs (192 atoms): 3,184 to 7,906 s each on 4 vCPUs (AMD EPYC, Intel Xeon).", "r²SCAN relaxation, 128 runs (192 atoms): 1,016 to 10,690 s each on 16 vCPUs (AMD EPYC, Intel Xeon).", "HSE06 single point, 4 runs (192 atoms): 844 to 1,442 s each on 16 vCPUs (AMD EPYC)."]}